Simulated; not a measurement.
{"formula": "Ag4SbTe2", "space_group": "C2", "property": "Mössbauer parameters", "of": {"nucleus": "121Sb"}, "method": {"name": "r²SCAN+rVV10", "program": "dft", "known_error": "In our tests its isomer shifts missed 16 measured ones by 0.5 mm/s on average, and its quadrupole couplings missed 83 measured ones of various elements, three of them Sb's, by 10% in the median."}, "notes": ["The parameters are for atoms at rest. Velocities are for the γ ray of 37.13 keV. The coupling is eQVzz, for the ground level's tabulated quadrupole moment Q of −543 mb (Stone, IAEA, INDC(NDS)-0833, 2021).", "The isomer shift is against InSb, from the density at the nucleus by a straight line that is fitted to the measured shifts of 16 sites. In our tests that line put InSb itself at +0.47 mm/s, and not at zero. How well it ranks similar crystals hasn't been tested.", "Spin–orbit coupling is left out, which can move the gradients at and beside Sb and Te. In our tests it moved some heavy elements' by next to nothing, and Bi's in Bi₂Se₃ by over half.", "The remaining notes are on the crystal's structure and ground state.", "r²SCAN+rVV10 puts Cu's and Ag's filled d levels too high, so such a compound's gap is typically 0.6 to 1.1 eV too narrow, and can close."], "structure": {"cell": {"a": 13.568, "b": 8.739, "c": 5.855, "beta": 102.95}, "sites": [["Ag", "2a", 0, 0, 0], ["Ag", "2b", 0, 0.01, 0.5], ["Ag", "4c", 0.0761, 0.5135, 0.3536], ["Ag", "4c", 0.2178, 0.3225, 0.2029], ["Ag", "4c", 0.2349, 0.696, 0.2031], ["Sb", "4c", 0.0563, 0.2722, 0.8144], ["Te", "4c", 0.0746, 0.7428, 0.8199], ["Te", "4c", 0.2167, 0.0105, 0.4065]], "relaxed_in": "r²SCAN+rVV10", "starting_structure": "a calculated one from the Alexandria database"}, "values": {"sites": {"Sb": {"isomer_shift_mm_per_s": {"from": -1.65, "to": -1.63}, "quadrupole_coupling_mm_per_s": -5.21, "Vzz_1e21_V_per_m2": 11.9, "asymmetry": {"from": 0.69, "to": 0.74}, "Vzz_axis": "at 64° to its shortest bond (to Ag)"}}}, "ground_state": {"method": "r²SCAN+rVV10", "program": "dft", "energy_above_hull_meV_per_atom": 115, "magnetic_order": "none"}, "notes_on_the_results": {"notes": ["By Löwdin's projections, Sb's valence shell holds 1.80 s and 3.60 p electrons, of which the p orbital along the axis of Vzz holds 1.06 electrons, and the two across it 1.27 each on average. These counts move charge from anions to cations, so they compare only between sites with like neighbours, and to about 0.03 electron. In our tests such counts followed large changes of a gradient, but not always those of about 10%. In a few test crystals an s electron was worth about −19 mm/s of shift, and a p electron +1.", "The remaining notes are on the crystal's structure and ground state.", "The crystal's relaxation began in space group P1 with 14 atoms in the primitive cell, and ended within 0.03 Å of the higher symmetry of space group C2."]}, "run_times": {"this_property": ["r²SCAN+rVV10 single point with electric field gradients, 2 runs (14 atoms): 58 s (252 k-points) and 3.2 min (576 k-points) on 16 vCPUs (Intel Xeon).", "r²SCAN+rVV10 single point (14 atoms, 252 k-points): 54 s on 16 vCPUs (AMD EPYC).", "Together these used 81 vCPU-minutes."]}}